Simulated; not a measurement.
{"formula": "Ba4SrSn3O12", "space_group": "Im-3m", "property": "relaxed structure and formation energy", "method": {"name": "r²SCAN", "program": "dft", "known_error": "On oxides and halides in our tests, it missed measured formation enthalpies by 0.07 eV per atom and volumes by 1% on average. Its competing phases and elements may have used any of our builds. Put on one zero, their energies agreed within 0.13 meV per atom in nine of ten, but about one magnetic run in fifty ended in another state."}, "notes": ["A learned potential took the relaxation's first steps, and DFT finished it. No distortion of lower symmetry was looked for, except any that an order of spins or orbitals brings, so the crystal may be unstable against one.", "The values with spin–orbit coupling rest on a further run, with no atom moved and the spins started along c. All the others leave it out.", "The hull is built from a list of measured and predicted phases of these elements, in the same method. Most of those were relaxed by a learned potential and then loosely by DFT, which in a few left the potential's cell as it was.", "The states at the Fermi level are averaged over about 0.1 eV.", "A label such as O1 counts that element's sites, in the structure's order.", "The formation energy is relative to bcc Ba, fcc Sr (ferromagnetic in r²SCAN, unlike the real metal; the moments lower that metal by about 8 meV per Sr atom), grey Sn and O₂ molecules.", "Our list of phases has no other structure of this formula, so none was compared.", "r²SCAN can give a metal moments that are too large, or that the real one lacks, and can choose the wrong order."], "caution": "Some of these results are doubtful; see the notes after them.", "structure": {"cell": {"a": 8.549}, "sites": [["Ba", "8c", 0.25, 0.25, 0.25], ["Sr", "2a", 0, 0, 0], ["Sn", "6b", 0, 0.5, 0.5], ["O", "12d", 0.25, 0, 0.5], ["O", "12e", 0.2718, 0, 0]], "relaxed_in": "r²SCAN", "before_relaxation": {"source": "a calculated one from the Alexandria database", "space_group": "Im-3m", "cell": {"a": 8.659}, "sites": [["Ba", "8c", 0.25, 0.25, 0.25], ["Sr", "2a", 0, 0, 0], ["Sn", "6b", 0, 0.5, 0.5], ["O", "12d", 0.25, 0, 0.5], ["O", "12e", 0.2714, 0, 0]]}}, "values": {"formation_energy_eV_per_atom": -2.339, "energy_above_hull_meV_per_atom": 126, "cohesive_energy_eV_per_atom": 5.03, "band_gap_eV": 0.0, "states_at_fermi_level_per_eV_per_atom": 0.53, "unenhanced_sommerfeld_coefficient_mJ_per_K2_per_mol_of_atoms": 1.25, "density_g_per_cm3": 6.3, "volume_Å3_per_atom": 15.62, "magnetic_order": "ferromagnetic", "kind_of_order_is_decided_in_this_method": false, "net_moment_μB_per_formula_unit": 2.0, "formation_energy_with_spin_orbit_eV_per_atom": -2.336, "band_gap_with_spin_orbit_eV": 0.0, "states_at_fermi_level_with_spin_orbit_per_eV_per_atom": 0.53, "dimensions_of_bonding": 3, "is_polar": false, "nearest_neighbours_Å": {"Sn–O": 1.95, "Sr–O": 2.32, "Ba–O": 3.02}, "neighbours": {"Ba": "12 O (6 at 3.02 and 6 at 3.03 Å) [BaO₁₂ cuboctahedron]", "Sr": "6 O at 2.32 Å [SrO₆ octahedron]", "Sn": "6 O (2 at 1.95 and 4 at 2.14 Å) [SnO₆ octahedron]", "O1": "2 Sn at 2.14 Å (180° apart) and 4 Ba at 3.02 Å", "O2": "1 Sn at 1.95 Å, 1 Sr at 2.32 Å and 4 Ba at 3.03 Å"}, "shortest_distances_of_other_pairs_Å": {"Ba–Sr": 3.7, "Ba–Sn": 3.7}, "lowest_mixture_of_other_formulas": [{"formula": "Ba4Sn3O10", "space_group": "I4/mmm", "share_of_atoms": 0.637, "formation_energy_eV_per_atom": -2.526, "structure_is_by_analogy": true}, {"formula": "BaO2", "space_group": "I4/mmm", "share_of_atoms": 0.15, "formation_energy_eV_per_atom": -2.087, "structure_is_from": "the Materials Project"}, {"formula": "SrSnO3", "space_group": "Pnma", "share_of_atoms": 0.125, "formation_energy_eV_per_atom": -2.482, "structure_is_from": "the Materials Project"}, {"formula": "Sr2SnO4", "space_group": "P4_2/ncm", "share_of_atoms": 0.087, "formation_energy_eV_per_atom": -2.642, "structure_is_from": "the Materials Project"}], "energy_above_that_mixture_meV_per_atom": 126}, "notes_on_the_results": {"notes": ["Through its 12 O, Ba shares faces with 6 Ba, 2 Sr and 6 Sn, and corners with 12 Ba. Through its 6 O, Sr shares faces with 8 Ba, and corners with 6 Sn. Through its 6 O, Sn shares faces with 8 Ba, and corners with 2 Sr and 4 Sn (Sn–O–Sn 180°).", "The magnetic order is undecided, since the lowest states are too close to rank with confidence.", "Its Fermi level lies about 0.3 eV below a gap of about 3.6 eV, with 2 holes between them for every 20 atoms. The crystal's carriers and moments are those of holes in its anions' p bands. A functional without exact exchange spreads such holes too far, and so can a hybrid on the same symmetric structure. A real crystal would probably trap them, on single anions or in bonds between two, and not be a magnetic metal."]}, "run_times": {"relaxation_and_ground_state": ["The learned potential PET-MAD, first guess at the structure, which DFT may not use (20 atoms): 15 s on 4 vCPUs (Intel Xeon).", "r²SCAN single point, 5 runs (20 atoms): from 12 s (4×4×4 k-mesh, light settings) to 36 s (4×4×4 k-mesh, spin-polarised, light settings) on 4 vCPUs (Intel Xeon), summing to 1.8 min.", "r²SCAN single point, 7 runs (spin-polarised): from 12 s (40 atoms, 32 k-points, light settings) to 39 s (40 atoms, 128 k-points) on 16 vCPUs (Intel Xeon), summing to 2.5 min.", "r²SCAN relaxation (20 atoms, 5×5×5 k-mesh, spin-polarised, 5 steps): 18 s on 16 vCPUs (Intel Xeon).", "r²SCAN single point with band energies, 2 runs (20 atoms, 256 k-points, spin-polarised): 24 s (bands at 20 k-points) and 39 s (bands at 47 k-points) on 16 vCPUs (Intel Xeon).", "r²SCAN single point with density of states (20 atoms, 4×4×4 k-mesh, 8×8×8 k-mesh for the density of states, spin-polarised): 25 s on 16 vCPUs (Intel Xeon).", "r²SCAN+SOC single point with density of states (20 atoms, 4×4×4 k-mesh, 8×8×8 k-mesh for the density of states): 68 s on 16 vCPUs (Intel Xeon).", "Together these used 94 vCPU-minutes."]}}